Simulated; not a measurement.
{"formula": "CsCr4VSe8", "space_group": "P-1", "property": "band gap", "method": {"name": "HSE06, without phonons or spin–orbit coupling", "program": "dft", "known_error": "In our tests on 44 magnetic insulators of 3d metals, HSE06 missed the measured gap, mostly an edge of absorption, by 0.7 eV on average, and was usually too wide."}, "notes": ["The least direct gap is taken within one spin.", "HSE06 can open a false gap in a magnetic chalcogenide, pnictide or intermetallic compound of V, Cr, Fe, Co or Ni that is really a metal, or make a real gap far too wide: in one of our tests three times the measured one.", "Coordinates of k are in the reciprocal axes of the conventional cell.", "The remaining notes are on the crystal's structure and ground state.", "r²SCAN can choose the wrong magnetic order, or give one to a crystal that really has none."], "values": {"band_gap_eV": 1.03, "gap_type": "indirect", "valence_top_at": "Γ", "conduction_bottom_at": "zone-boundary point k = (0.5, 0.5, −0.5)", "least_direct_gap_eV": 1.16, "least_direct_gap_at": "Γ"}, "structure": {"cell": {"a": 3.707, "b": 9.245, "c": 9.632, "alpha": 104.14, "beta": 100.31, "gamma": 90.1}, "sites": [["Cs", "1a", 0, 0, 0], ["Cr", "2i", 0.1638, 0.4815, 0.3188], ["Cr", "2i", 0.2078, 0.8349, 0.4097], ["V", "1e", 0.5, 0.5, 0], ["Se", "2i", 0.0785, 0.6554, 0.1521], ["Se", "2i", 0.2599, 0.3436, 0.5227], ["Se", "2i", 0.323, 0.0117, 0.6562], ["Se", "2i", 0.402, 0.6669, 0.8222]], "relaxed_in": "r²SCAN", "starting_structure": "a calculated one, made by putting other elements into a structure from the Materials Project or the Crystallography Open Database and relaxing it with the learned potential PET-OMat"}, "ground_state": {"method": "r²SCAN", "program": "dft", "energy_above_hull_meV_per_atom": null, "band_gap_eV": 0.3, "magnetic_order": "ferromagnetic"}, "notes_on_the_results": {"notes": ["Both edges belong to the majority spin.", "The remaining notes are on the crystal's structure and ground state.", "The crystal's relaxation began in space group C2/m with 14 atoms in the primitive cell, and didn't keep that symmetry.", "The d electrons can settle in several states here, and a plain start needn't reach the lowest. So after a first relaxation and search of the magnetic orders, the DFT code searched for it, on coarse settings and with no symmetry imposed. The r²SCAN structure and order were then found again, starting from that search's orbitals. A lower state may still exist, as in a larger cell. The crystal isn't compared with competing phases, since their orbitals weren't searched in that way."]}, "run_times": {"this_property": ["HSE06 single point with band energies, 3 runs (14 atoms, 30 k-points, bands at 9 k-points, spin-polarised): 24 to 33 min each on 16 vCPUs (Intel Xeon), summing to 86 min.", "PBEsol+U single point (14 atoms, 12 k-points, spin-polarised): 44 s on 4 vCPUs (Intel Xeon).", "PBEsol+U single point, 6 runs (14 atoms, 12 k-points, spin-polarised): 9 to 51 s each on 16 vCPUs (Intel Xeon), summing to 2.4 min.", "PBEsol+U search for the lowest filling of the orbitals (14 atoms, 12 k-points, spin-polarised, light settings): 11 min on 4 vCPUs (Intel Xeon).", "Together these used 24 vCPU-hours."]}}